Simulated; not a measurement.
{"formula": "Ag2TiF6", "space_group": "P4_2/mnm", "property": "point defect", "of": {"defect": "Ta on Ti's site"}, "method": {"name": "r²SCAN supercell at one k-point, searched from several starting structures in PBEsol, corrected for its size, and set against HSE06's band edges", "program": "VASP 6.6.1, with our DFT code for the band edges and the permittivity, and pydefect 0.10.1 for the correction"}, "notes": ["Charges from +1 to −1 were calculated, in a supercell of 72 atoms whose images lie 10.4 Å apart. There, at one mean-value k-point, away from Γ, VASP relaxed ten defect structures with PBEsol, and then, with r²SCAN, the best at each charge that the defect held. A relaxation stops, often at its first step in the second functional, once it is predicted to gain under 4 meV more in the first or 8 meV in the second, and that gain is counted. One that runs out of steps may have up to 50 meV left. The size correction (after Kumagai and Oba) uses a static permittivity of 7.8 to 8.9 by axis.", "Only the nearest neighbours are listed, so longer bonds may be left out.", "Spin–orbit coupling is left out, though it is strong in the 5d shell of Ta, so any level or spin that involves that shell is less sure.", "The remaining notes are on the crystal's structure and ground state.", "r²SCAN puts Cu's and Ag's filled d levels too high, so such a compound's gap is typically 1 to 2 eV too narrow, and can close."], "caution": "Some of these results are doubtful; see the notes after them.", "values": {"stable_charges": null, "transition_levels": null, "formation_energy_with_fermi_level_at_valence_band_top_eV": null, "formation_energy_with_fermi_level_in_mid_gap_eV": null}, "structure": {"cell": {"a": 5.188, "c": 10.321}, "sites": [["Ag", "4e", 0, 0, 0.3406], ["Ti", "2a", 0, 0, 0], ["F", "4f", 0.2548, 0.2548, 0], ["F", "8j", 0.3226, 0.3226, 0.3683]], "relaxed_in": "r²SCAN", "starting_structure": "a calculated one from the Alexandria database"}, "ground_state": {"method": "r²SCAN", "program": "our DFT code", "energy_above_hull_meV_per_atom": 11, "magnetic_order": "none"}, "notes_on_the_results": {"notes": ["The band edges are HSE06's, by our DFT code, 4.2 eV apart. Aligned by the mean electrostatic potential, HSE06's valence-band top lies 1.02 eV below r²SCAN's, and its conduction-band bottom 0.68 eV above r²SCAN's, whose gap is 2.52 eV with the supercell's settings. Unless it is said below, a deep level stays put while those edges move, so its depth changes by that edge's shift.", "The defect's levels aren't settled, since at a charge of −1 a run didn't finish or didn't settle.", "The study goes on without counting those runs of the defect, so none of the numbers below is settled. That leaves no calculated state at a charge of −1, though one there may be stable. It may lie far lower, so any formation energy below may be far too high, and any charge beyond those that were calculated is a guess. As the Fermi level rises through the gap, the defect's charge goes from +1 to 0. (+1/0) lies 3.07 eV above the valence-band top and 1.15 eV below the conduction-band bottom: its electron traps itself on a single Ti (one with 6 F neighbours). That comes from the closed shell's own orbital, counted from the band edge, which avoids the self-interaction that spreads such a carrier. This level moves with that edge, so HSE06's shift is no part of its depth.", "At a charge of +1, it has 6 F at 1.91 Å, where Ti had 6 F at 1.88 Å. At a charge of 0 the defect has the trapped electron. 88% of its orbital is on one Ti. The Ti's 6 bonds to F, of 1.87 to 1.90 Å, lengthen by between 0.03 and 0.10 Å.", "Formation energy, not settled: 1.13 eV with the Fermi level in mid-gap (−0.98 eV at the valence-band top and 2.09 eV at the conduction-band bottom), under the conditions of growth that favour the defect most, with chemical potentials, counted from the elements at 0 K, of −8.48 eV for Ta and −8.07 eV for Ti, in equilibrium with elemental Ag and solid AgTaF₆ from the Materials Project. Where the energy is below zero, the defect would form until it had moved the Fermi level.", "At a charge of 0 the defect can capture a hole from the valence-band top, which frees 3.07 eV. Its luminescence isn't settled, since its levels aren't, so these numbers are only for information. The atoms then move, by 2.1 amu^½ Å in mass-weighted distance, and give 0.78 eV to phonons, so the emission peaks at 2.29 eV. Of that relaxation, 0.32 eV is the correction for the cell's size, mostly for the ions' polarisation beyond it. The motion and its forces are only those within the cell. By the forces that set off that motion, the phonons' mean energy is 58 meV, and so the Huang–Rhys factor is 14. That makes the band 0.50 eV wide at half its height in the cold, and 0.56 eV at 300 K. The two states' parabolas cross 1.7 eV up, which is the classical barrier to capture without light. Any error in HSE06's gap passes into these energies.", "At a charge of −1 at least one starting structure didn't settle, or rearranged the whole cell, and is left out. Where Ta has a partly filled d or f shell, its levels are less sure, since r²SCAN misplaces such a shell. At a charge of −1 the extra electrons spread widely from each of the search's usual starting structures that settled in PBEsol, whose conduction band lies too low. So four distorted starting structures were relaxed again at a k-point where that band lies 0.07 eV higher. None gave a settled structure with those electrons localised in the gap. A DX centre isn't ruled out.", "The remaining notes are on the crystal's structure and ground state.", "The crystal lies 11 meV per atom above another structure of this formula, one built by analogy with a form of Li₂HfF₆, in space group P-31m."], "on_the_method": {"known_error": "Twenty donors' levels were 0.15 eV from measured ones on average, but the seven deeper than 0.1 eV were 0.4 off and the worst 1.4; formation energies were 0.5 eV off for Schottky and Frenkel pairs, nearly all in halides, and a like calculation of neutral oxygen vacancies was 0.8 eV off."}}, "run_times": {"this_property": ["Our DFT code, r²SCAN single point, 2 runs (18 atoms): 8 s (36 k-points) and 12 s (150 k-points) on 4 vCPUs (Intel Xeon).", "Our DFT code, HSE06 single point with band energies (18 atoms, 75 k-points, bands at 1 k-point): 80 s on 16 vCPUs (Intel Xeon).", "Our DFT code, r²SCAN single point with band energies (18 atoms, 64 k-points, bands at 4 k-points): 11 s on 4 vCPUs (Intel Xeon).", "Our DFT code, r²SCAN DFPT Γ-point phonons, permittivity and Born charges with their ground state (18 atoms, 64 k-points, further k-points of its own for the field's response): 52 s on 16 vCPUs (AMD EPYC).", "pydefect, finite-size charge corrections, 15 runs: 2 to 5 s each on 4 vCPUs (AMD EPYC), summing to 45 s.", "Its runs, timed or not, include those on the perfect crystal, and any on an element, but not those behind its hull of competing phases."]}}